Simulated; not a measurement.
{"formula": "MnP3O9", "space_group": "P2_12_12_1", "property": "effective masses", "method": {"name": "r²SCAN+U without spin–orbit coupling or phonons, as the bare bands' conductivity masses, averaged over each edge's carriers at 300 K", "program": "The DFT code and BoltzTraP2 26.3.1"}, "notes": ["A carrier's mass is the harmonic mean over directions.", "The distance to the next band is the least at one k-point, among the states within 0.1 eV of the edge.", "The moments are held in their order, which a real crystal may have lost at 300 K. Another order, even of nearly the same energy, can halve or double a heavy mass.", "Values are capped at 50 mₑ. A heavier mass is only rough, and the interpolation's noise can make it far too light.", "These masses can depend strongly on the U, and with the same U two codes differed by a quarter in one of our tests. Real carriers in such a crystal may hop as small polarons, which are left out.", "Coordinates of k are in the reciprocal axes of the conventional cell.", "The remaining notes are on the crystal's structure and ground state.", "In our tests on oxides, the gap in r²SCAN with a U missed measured ones by 0.5 eV on average, and was about as often too wide as too narrow.", "r²SCAN+U can choose the wrong magnetic order, or give one to a crystal that really has none."], "caution": "Some of these results are doubtful; see the notes after them.", "structure": {"cell": {"a": 8.285, "b": 8.324, "c": 8.873}, "sites": [["Mn", "4a", 0.1399, 0.1359, 0.3543], ["P", "4a", 0.0322, 0.6803, 0.8056], ["P", "4a", 0.1738, 0.5058, 0.3042], ["P", "4a", 0.2051, 0.1995, 0.9449], ["O", "4a", 0.0432, 0.2325, 0.8513], ["O", "4a", 0.0923, 0.1172, 0.5917], ["O", "4a", 0.0902, 0.5892, 0.177], ["O", "4a", 0.0936, 0.3618, 0.3723], ["O", "4a", 0.1341, 0.8178, 0.8624], ["O", "4a", 0.1508, 0.5406, 0.7469], ["O", "4a", 0.1614, 0.1675, 0.1027], ["O", "4a", 0.1873, 0.912, 0.3572], ["O", "4a", 0.2104, 0.6272, 0.4374]], "relaxed_in": "r²SCAN+U (U = 1.7 eV on Mn)", "starting_structure": "a calculated one from the Materials Project"}, "values": {"electron_mass_mₑ": 16, "electron_masses_by_direction_mₑ": {"along b": 5.3, "along a": "over 50", "along c": "over 50"}, "electron_density_of_states_mass_mₑ": 18, "effective_density_of_conduction_states_at_300_K_per_cm3": 2e+21, "conduction_bottom_at": "zone-boundary point k = (0.5, 0, 0)", "distance_to_the_next_conduction_band_of_its_spin_eV": 0.0, "hole_mass_mₑ": 7.9, "hole_masses_by_direction_mₑ": {"along c": 4.0, "along a": 8.3, "along b": "over 50"}, "hole_density_of_states_mass_mₑ": 7.1, "effective_density_of_valence_states_at_300_K_per_cm3": 4.7e+20, "valence_top_at": "zone-boundary point k = (0, 0.5, 0.5)", "distance_to_the_next_valence_band_of_its_spin_eV": 0.0}, "ground_state": {"method": "r²SCAN+U", "program": "dft", "energy_above_hull_meV_per_atom": 9, "magnetic_order": "antiferromagnetic"}, "notes_on_the_results": {"notes": ["Electrons, whose edge lies at the zone-boundary point k = (0.5, 0, 0): 5.32 mₑ along b, 250 along a and 6400 along c, with a harmonic mean of 15.6. Their density-of-states mass, with all bands and valleys, is 18.4 mₑ. Two bands of one spin meet at the edge, to within 5 meV.", "Holes, whose edge lies at the zone-boundary point k = (0, 0.5, 0.5): 3.95 mₑ along c, 8.33 along a and 200 along b, with a harmonic mean of 7.94. Their density-of-states mass, with all bands and valleys, is 7.06 mₑ. At the edge's own wavevector, the next band of its spin lies 0.15 eV lower. Among the states within 0.1 eV of the edge, that vertical distance falls to zero.", "The gap of these bands, 1.96 eV, is well under HSE06's, 3.62, but HSE06 can overstate the gaps of such compounds, so either may be the nearer.", "The remaining notes are on the crystal's structure and ground state.", "The crystal lies 9 meV per atom above another structure of this formula, one from the Materials Project in space group Pccn."], "on_the_method": {"known_error": "We have no test on magnets or on bands as narrow as its electrons' and holes', whose masses depend strongly on the functional and the U, and whose real carriers often hop as small polarons."}}, "run_times": {"this_property": ["r²SCAN+U single point with band energies, 8 runs (52 atoms, 72 k-points, spin-polarised): from 66 s (bands at 33 k-points) to 8.8 min (bands at 229 k-points) on 16 vCPUs, summing to 40 min.", "BoltzTraP2, band interpolation and Boltzmann transport (52 atoms, 8 bands, 255 irreducible k-points): 3 s on 4 vCPUs (AMD EPYC).", "Together these used 11 vCPU-hours."]}}